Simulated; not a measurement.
{"formula": "AgTeBr", "space_group": "P2_1/m", "property": "band gap", "method": {"name": "HSE06, without phonons or spin–orbit coupling, but for the values that name the coupling", "program": "dft", "known_error": "In our tests on 80 compounds of Cu or Ag, HSE06 missed the measured gap by 0.35 eV on average, and was usually too narrow."}, "notes": ["HSE06's band edges were sought on its k-mesh, at points where the ground state's bands lie at or near their edges, and where its own levels pointed to a narrower gap. So a place that symmetry doesn't fix is usually taken from those bands, and is only rough.", "The change that spin–orbit coupling makes to the gap is from HSE06 made self-consistent with it.", "Coordinates of k are in the reciprocal axes of the conventional cell."], "values": {"band_gap_eV": 0.72, "gap_type": "indirect", "valence_top_at": "zone-boundary point k = (0.5, 0, 0)", "conduction_bottom_at": "near k = (0.18, 0, −0.44)", "least_direct_gap_eV": 0.98, "least_direct_gap_at": "zone-boundary point k = (0.5, 0, 0)", "band_gap_with_spin_orbit_eV": 0.64, "least_direct_gap_with_spin_orbit_eV": 0.84}, "structure": {"cell": {"a": 4.876, "b": 4.069, "c": 8.83, "beta": 99.8}, "sites": [["Ag", "2e", 0.1837, 0.25, 0.1712], ["Te", "2e", 0.6009, 0.25, 0.4104], ["Br", "2e", 0.2006, 0.25, 0.8604]], "relaxed_in": "r²SCAN+rVV10", "starting_structure": "a calculated one from the Alexandria database"}, "ground_state": {"method": "r²SCAN+rVV10", "program": "dft", "energy_above_hull_meV_per_atom": 29, "band_gap_eV": 0.19, "band_gap_with_spin_orbit_eV": 0.14, "magnetic_order": "none"}, "notes_on_the_results": {"notes": ["The coupling changes the ground state's gap by at most a third, and on average narrows its direct gaps by under a third of the least one, so the bands are taken not to be inverted by it."]}, "run_times": {"this_property": ["HSE06 single point with band energies, 4 runs (6 atoms): from 10 s (60 k-points, bands at 4 k-points) to 17 s (105 k-points, bands at 5 k-points) on 16 vCPUs, summing to 58 s.", "HSE06 single point, 2 runs (6 atoms): 11 s (60 k-points) and 12 s (105 k-points) on 16 vCPUs.", "HSE06+SOC single point with band energies, 2 runs (6 atoms, 60 k-points): 1.9 min (bands at 2 k-points) and 4.7 min (bands at 5 k-points) on 16 vCPUs (Intel Xeon).", "Together these used 2.1 vCPU-hours."]}}